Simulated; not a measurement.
{"formula": "Pb2LaUS6", "space_group": "R3", "property": "band gap", "method": {"name": "HSE06, without phonons or spin–orbit coupling", "program": "dft", "known_error": "We have no test on such magnets, and in our tests on four magnetic dioxides of actinides HSE06 missed the measured gap by 0.3 eV on average."}, "notes": ["Whether the gap is direct is judged in the zone of the magnetic cell, which is twice as large as the crystal's primitive cell and folds its bands.", "Spin–orbit coupling, which is left out, splits a partly filled f shell, and may change this gap markedly.", "The remaining notes are on the crystal's structure and ground state.", "A partly filled 5f shell has several states in r²SCAN, and a calculation can end in one that is up to 0.1 eV per atom above the lowest, with another gap and another ranking of the magnetic orders.", "The ground state's moments on uranium are the spins alone, without the orbital moments that spin–orbit coupling brings. The real moments on uranium, and their order, may be quite different, or they may vanish.", "r²SCAN puts the filled 5f levels of uranium too high and the empty ones too low, so the real gap may be much wider than r²SCAN's.", "r²SCAN+rVV10 can choose the wrong magnetic order, or give one to a crystal that really has none."], "values": {"band_gap_eV": 2.21, "gap_type": "indirect, but nearly direct", "least_direct_gap_eV": 2.23, "band_gap_with_spin_orbit_eV": null}, "structure": {"cell": {"a": 7.262, "c": 18.337}, "sites": [["Pb", "3a", 0, 0, 0], ["Pb", "3a", 0, 0, 0.4938], ["La", "3a", 0, 0, 0.208], ["U", "3a", 0, 0, 0.7013], ["S", "9b", 0.0003, 0.3885, 0.4411], ["S", "9b", 0.0618, 0.6871, 0.2777]], "relaxed_in": "r²SCAN+rVV10", "starting_structure": "a calculated one from the Alexandria database"}, "ground_state": {"method": "r²SCAN+rVV10", "program": "dft", "energy_above_hull_meV_per_atom": 86, "band_gap_eV": 1.4, "band_gap_with_spin_orbit_eV": 1.16, "magnetic_order": "antiferromagnetic"}, "notes_on_the_results": {"notes": ["HSE06 with spin–orbit coupling isn't set up here for magnets. The change that the coupling makes in r²SCAN+rVV10 would leave a gap of 1.96 eV, but what it does to this partly filled shell there needn't hold in HSE06.", "The remaining notes are on the crystal's structure and ground state.", "The spins lie 7.3 Å or more apart and hardly couple, so they would be paramagnetic at all but the lowest temperatures."]}, "run_times": {"this_property": ["HSE06 single point with band energies, 2 runs (20 atoms, 18 k-points, bands at 8 k-points, spin-polarised): 15 min each on 32 vCPUs (Intel Xeon).", "PBEsol+U single point, 2 runs (20 atoms, 4 k-points, spin-polarised): 23 to 35 s each on 4 vCPUs (Intel Xeon).", "PBEsol+U search for the lowest filling of the orbitals (20 atoms, 4 k-points, spin-polarised, light settings): 36 s on 4 vCPUs (Intel Xeon).", "Together these used 16 vCPU-hours."]}}